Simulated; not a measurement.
{"series": "Wet etching of Ga(OH)₂(H₂O)–PH₂, with 2 further water molecules", "what_changes": "the etchant", "about": "These values are gathered from the members' own records, and the series may have further members that aren't given here. A pair of members is compared in the methods that have both. The methods disagree on it if two put it in opposite orders, each by more than any stated margin, and it's otherwise too close to tell if one is within that margin. Signs are counted likewise. A percentage is null where the mean size is within the margin. Agreement between methods doesn't show that they're right.", "quantities": [{"quantity": "the free-energy barrier at 25 °C, in kJ/mol, as the largest rise from the separate reactants, their complex or an intermediate", "methods_and_checks": ["Each cluster is a free molecule, whose name gives the bond that breaks after a dash, or as atoms 1 and 2 of its SMILES, and one step's rate isn't a film's etch rate. The functionals' values are def2-TZVPD single points by PySCF 2.15.1, in SMD water unless another continuum is named, on B3LYP-D4's structures, which a learned potential proposed, and with B3LYP-D4's vibrations. Any CCSD(T) is Psi4 1.11's DLPNO, with MP2's correction to the basis limit and ωB97M-V's solvation. The separate reactants are the cluster alone, and the etchant with its waters, each at 1 mol/L but for water, which is pure. Every method's barrier is along the path whose top is the lowest found by ωB97M-V, though it may start from a minimum beside that path, and every method's highest free energy is on that same path, which needn't be the lowest by the other methods. These calculations missed their check against measurements. ωB97M-V's barriers are 13 kJ/mol (17%) off on average for molecules in water, and order 49 of 53 clearly different pairs rightly, but its differences are about as far off as the measured ones are large. Against films' etch rates it's 27 kJ/mol (30%) off for Si, Ge and their compounds, and 44 (54%) too low for metals' oxides. It orders only 24 of 35 clear pairs of films rightly, and wrongly makes nitride faster than silica in dilute HF, and Ge slower than Si in H₂O₂.", "A metal starts with at most four neighbours here, fewer than it has in many solids, and so may react far more easily than its film. Its levels include its uptake of water, which is taken to be fast, so they aren't like for like with a nonmetal's. It can take up only the case's own few waters, which it shares with any second metal, so it may still have too few.", {"for": ["OH⁻", "H₃O⁺ (hydrolysis)"], "about": "Water's own path also runs in such a bath, so a barrier above water's doesn't mean that this etchant slows the step."}, {"for": ["H₂O₂, as an oxidant"], "about": "In our oxidations by peroxides, ωB97M-V is on average 14 kJ/mol (about 12% of the barrier) above CCSD(T) at 100 highest saddles whose O–O is over 1.7 Å, by up to 49, but on average level with it at 292 shorter ones. So a barrier with a long O–O is probably too high, and its choice between two mechanisms with unlike O–O lengths is unreliable."}, {"for": ["H₂O₂, as an oxidant"], "about": "The products' complex is the lowest oxidised form that was found, which may lie further steps beyond the last saddle."}], "members": [{"member": "water", "note": "Hydrolysis.", "ωB97M-V": 70.5, "PBE0-D3(BJ)": 57.8, "r²SCAN-D4": 53.6, "LC-ωPBE-D3(BJ)": 56.0, "CCSD(T)": 76.2, "ωB97M-V in C-PCM": 73.0}, {"member": "OH⁻", "note": "Hydrolysis.", "ωB97M-V": 94.2, "PBE0-D3(BJ)": 96.1, "r²SCAN-D4": 93.1, "LC-ωPBE-D3(BJ)": 99.5, "CCSD(T)": 100.5, "ωB97M-V in C-PCM": 97.3}, {"member": "H₃O⁺ (hydrolysis)", "note": "Hydrolysis. Its record lists a doubt.", "ωB97M-V": 70.6, "PBE0-D3(BJ)": 58.7, "r²SCAN-D4": 54.8, "LC-ωPBE-D3(BJ)": 55.5, "CCSD(T)": 70.8, "ωB97M-V in C-PCM": 72.1}, {"member": "HF", "note": "Binding first.", "ωB97M-V": 70.4, "PBE0-D3(BJ)": 57.0, "r²SCAN-D4": 54.0, "LC-ωPBE-D3(BJ)": 53.9, "CCSD(T)": 71.9, "ωB97M-V in C-PCM": 67.9}, {"member": "H₃PO₄", "note": "Binding first.", "ωB97M-V": 66.7, "PBE0-D3(BJ)": 53.7, "r²SCAN-D4": 49.6, "LC-ωPBE-D3(BJ)": 51.6, "ωB97M-V in C-PCM": 67.2}, {"member": "H₂O₂, as an oxidant", "note": "Oxidation in several steps. Its record lists a doubt.", "ωB97M-V": 98.8, "PBE0-D3(BJ)": 82.0, "r²SCAN-D4": 57.1, "LC-ωPBE-D3(BJ)": 116.4, "ωB97M-V in C-PCM": 88.0}], "agreement": {"margin": 4.0, "all methods": {"on_each_member's_sign": {"agree": 6, "disagree": 0}, "on_each_pair's_order": {"agree": 5, "disagree": 1, "too_close_to_tell": 9}}, "PBE0-D3(BJ) against ωB97M-V": {"on_each_member's_sign": {"agree": 6, "disagree": 0}, "on_each_pair's_order": {"agree": 8, "disagree": 1, "too_close_to_tell": 6}, "mean_difference": -11.0, "mean_absolute_difference_as_percent_of_the_mean_size": 14.8, "mean_absolute_difference_in_changes_between_members_as_percent_of_their_mean_size": 42.4}, "r²SCAN-D4 against ωB97M-V": {"on_each_member's_sign": {"agree": 6, "disagree": 0}, "on_each_pair's_order": {"agree": 5, "disagree": 1, "too_close_to_tell": 9}, "mean_difference": -18.2, "mean_absolute_difference_as_percent_of_the_mean_size": 23.1, "mean_absolute_difference_in_changes_between_members_as_percent_of_their_mean_size": 89.4}, "LC-ωPBE-D3(BJ) against ωB97M-V": {"on_each_member's_sign": {"agree": 6, "disagree": 0}, "on_each_pair's_order": {"agree": 9, "disagree": 0, "too_close_to_tell": 6}, "mean_difference": -6.38, "mean_absolute_difference_as_percent_of_the_mean_size": 17.8, "mean_absolute_difference_in_changes_between_members_as_percent_of_their_mean_size": 100.1}, "ωB97M-V in C-PCM against ωB97M-V": {"on_each_member's_sign": {"agree": 6, "disagree": 0}, "on_each_pair's_order": {"agree": 8, "disagree": 1, "too_close_to_tell": 6}, "mean_difference": -0.95, "mean_absolute_difference_as_percent_of_the_mean_size": 4.4, "mean_absolute_difference_in_changes_between_members_as_percent_of_their_mean_size": 36.9}, "CCSD(T) against ωB97M-V": {"on_each_member's_sign": {"agree": 4, "disagree": 0}, "on_each_pair's_order": {"agree": 3, "disagree": 0, "too_close_to_tell": 3}, "mean_difference": 3.43, "mean_absolute_difference_as_percent_of_the_mean_size": 4.5, "mean_absolute_difference_in_changes_between_members_as_percent_of_their_mean_size": 31.5}}}, {"quantity": "the path's highest free energy above the separate reactants at 25 °C, in kJ/mol", "methods_and_checks": ["Each cluster is a free molecule, whose name gives the bond that breaks after a dash, or as atoms 1 and 2 of its SMILES, and one step's rate isn't a film's etch rate. The functionals' values are def2-TZVPD single points by PySCF 2.15.1, in SMD water unless another continuum is named, on B3LYP-D4's structures, which a learned potential proposed, and with B3LYP-D4's vibrations. Any CCSD(T) is Psi4 1.11's DLPNO, with MP2's correction to the basis limit and ωB97M-V's solvation. The separate reactants are the cluster alone, and the etchant with its waters, each at 1 mol/L but for water, which is pure. Every method's barrier is along the path whose top is the lowest found by ωB97M-V, though it may start from a minimum beside that path, and every method's highest free energy is on that same path, which needn't be the lowest by the other methods. These calculations missed their check against measurements. ωB97M-V's barriers are 13 kJ/mol (17%) off on average for molecules in water, and order 49 of 53 clearly different pairs rightly, but its differences are about as far off as the measured ones are large. Against films' etch rates it's 27 kJ/mol (30%) off for Si, Ge and their compounds, and 44 (54%) too low for metals' oxides. It orders only 24 of 35 clear pairs of films rightly, and wrongly makes nitride faster than silica in dilute HF, and Ge slower than Si in H₂O₂.", "A metal starts with at most four neighbours here, fewer than it has in many solids, and so may react far more easily than its film. Its levels include its uptake of water, which is taken to be fast, so they aren't like for like with a nonmetal's. It can take up only the case's own few waters, which it shares with any second metal, so it may still have too few.", {"for": ["OH⁻", "H₃O⁺ (hydrolysis)"], "about": "Water's own path also runs in such a bath, so a barrier above water's doesn't mean that this etchant slows the step."}, {"for": ["H₂O₂, as an oxidant"], "about": "In our oxidations by peroxides, ωB97M-V is on average 14 kJ/mol (about 12% of the barrier) above CCSD(T) at 100 highest saddles whose O–O is over 1.7 Å, by up to 49, but on average level with it at 292 shorter ones. So a barrier with a long O–O is probably too high, and its choice between two mechanisms with unlike O–O lengths is unreliable."}, {"for": ["H₂O₂, as an oxidant"], "about": "The products' complex is the lowest oxidised form that was found, which may lie further steps beyond the last saddle."}], "members": [{"member": "water", "ωB97M-V": 69.5, "PBE0-D3(BJ)": 46.4, "r²SCAN-D4": 39.3, "LC-ωPBE-D3(BJ)": 55.0, "CCSD(T)": 76.2, "ωB97M-V in C-PCM": 59.5}, {"member": "OH⁻", "ωB97M-V": 31.4, "PBE0-D3(BJ)": 31.1, "r²SCAN-D4": 25.6, "LC-ωPBE-D3(BJ)": 39.5, "CCSD(T)": 35.2, "ωB97M-V in C-PCM": 10.3}, {"member": "H₃O⁺ (hydrolysis)", "ωB97M-V": 43.5, "PBE0-D3(BJ)": 24.7, "r²SCAN-D4": 23.5, "LC-ωPBE-D3(BJ)": 30.3, "CCSD(T)": 47.0, "ωB97M-V in C-PCM": 32.6}, {"member": "HF", "ωB97M-V": 45.5, "PBE0-D3(BJ)": 27.7, "r²SCAN-D4": 20.0, "LC-ωPBE-D3(BJ)": 32.9, "CCSD(T)": 53.2, "ωB97M-V in C-PCM": 36.6}, {"member": "H₃PO₄", "ωB97M-V": 27.2, "PBE0-D3(BJ)": 5.7, "r²SCAN-D4": 2.5, "LC-ωPBE-D3(BJ)": 11.7, "ωB97M-V in C-PCM": 19.4}, {"member": "H₂O₂, as an oxidant", "ωB97M-V": 98.8, "PBE0-D3(BJ)": 77.7, "r²SCAN-D4": 47.9, "LC-ωPBE-D3(BJ)": 116.4, "ωB97M-V in C-PCM": 83.7}], "agreement": {"margin": 4.0, "all methods": {"on_each_member's_sign": {"agree": 5, "disagree": 0, "too_close_to_tell": 1}, "on_each_pair's_order": {"agree": 11, "disagree": 3, "too_close_to_tell": 1}}, "PBE0-D3(BJ) against ωB97M-V": {"on_each_member's_sign": {"agree": 6, "disagree": 0}, "on_each_pair's_order": {"agree": 12, "disagree": 1, "too_close_to_tell": 2}, "mean_difference": -17.1, "mean_absolute_difference_as_percent_of_the_mean_size": 32.5, "mean_absolute_difference_in_changes_between_members_as_percent_of_their_mean_size": 26.9}, "r²SCAN-D4 against ωB97M-V": {"on_each_member's_sign": {"agree": 5, "disagree": 0, "too_close_to_tell": 1}, "on_each_pair's_order": {"agree": 12, "disagree": 1, "too_close_to_tell": 2}, "mean_difference": -26.2, "mean_absolute_difference_as_percent_of_the_mean_size": 49.7, "mean_absolute_difference_in_changes_between_members_as_percent_of_their_mean_size": 54.2}, "LC-ωPBE-D3(BJ) against ωB97M-V": {"on_each_member's_sign": {"agree": 6, "disagree": 0}, "on_each_pair's_order": {"agree": 12, "disagree": 2, "too_close_to_tell": 1}, "mean_difference": -5.02, "mean_absolute_difference_as_percent_of_the_mean_size": 25.8, "mean_absolute_difference_in_changes_between_members_as_percent_of_their_mean_size": 49.3}, "ωB97M-V in C-PCM against ωB97M-V": {"on_each_member's_sign": {"agree": 6, "disagree": 0}, "on_each_pair's_order": {"agree": 13, "disagree": 1, "too_close_to_tell": 1}, "mean_difference": -12.3, "mean_absolute_difference_as_percent_of_the_mean_size": 23.4, "mean_absolute_difference_in_changes_between_members_as_percent_of_their_mean_size": 18.1}, "CCSD(T) against ωB97M-V": {"on_each_member's_sign": {"agree": 4, "disagree": 0}, "on_each_pair's_order": {"agree": 5, "disagree": 0, "too_close_to_tell": 1}, "mean_difference": 5.43, "mean_absolute_difference_as_percent_of_the_mean_size": 11.4, "mean_absolute_difference_in_changes_between_members_as_percent_of_their_mean_size": 13.3}}}, {"quantity": "the free energy of the whole reaction with the neutral reagent, between separate molecules with no explicit water at 25 °C, in kJ/mol", "methods_and_checks": ["Each cluster is a free molecule, whose name gives the bond that breaks after a dash, or as atoms 1 and 2 of its SMILES, and one step's rate isn't a film's etch rate. The functionals' values are def2-TZVPD single points by PySCF 2.15.1, in SMD water unless another continuum is named, on B3LYP-D4's structures, which a learned potential proposed, and with B3LYP-D4's vibrations. Any CCSD(T) is Psi4 1.11's DLPNO, with MP2's correction to the basis limit and ωB97M-V's solvation. The separate reactants are the cluster alone, and the etchant with its waters, each at 1 mol/L but for water, which is pure.", "Against eight measured equilibria, ωB97M-V's net reactions are 28 kJ/mol (109%) too favourable for the four in which HF replaces a borate's OH, and 6 (47%) off on average for the rest.", {"for": ["HF"], "about": "Against the NBS tables (Wagman et al., J. Phys. Chem. Ref. Data 11, Suppl. 2, 1982), ωB97M-V in SMD hydrates a lone HF 14 kJ/mol (43%) too weakly, and a water 4 kJ/mol (16%) too strongly, which by itself makes the side with HF too high."}], "members": [{"member": "water", "ωB97M-V": -19.5, "PBE0-D3(BJ)": -9.1, "r²SCAN-D4": -17.5, "LC-ωPBE-D3(BJ)": -17.4, "CCSD(T)": -17.9, "ωB97M-V in C-PCM": -21.0}, {"member": "HF", "ωB97M-V": -60.4, "PBE0-D3(BJ)": -49.2, "r²SCAN-D4": -60.1, "LC-ωPBE-D3(BJ)": -59.2, "CCSD(T)": -55.8, "ωB97M-V in C-PCM": -59.9}, {"member": "H₃PO₄", "ωB97M-V": -54.9, "PBE0-D3(BJ)": -47.9, "r²SCAN-D4": -54.7, "LC-ωPBE-D3(BJ)": -55.5, "CCSD(T)": -52.4, "ωB97M-V in C-PCM": -61.3}, {"member": "H₂O₂, as an oxidant", "ωB97M-V": -337.3, "PBE0-D3(BJ)": -322.6, "r²SCAN-D4": -328.5, "LC-ωPBE-D3(BJ)": -336.5, "CCSD(T)": -344.1, "ωB97M-V in C-PCM": -336.1}], "agreement": {"margin": 4.0, "all methods": {"on_each_member's_sign": {"agree": 4, "disagree": 0}, "on_each_pair's_order": {"agree": 5, "disagree": 0, "too_close_to_tell": 1}}, "PBE0-D3(BJ) against ωB97M-V": {"on_each_member's_sign": {"agree": 4, "disagree": 0}, "on_each_pair's_order": {"agree": 5, "disagree": 0, "too_close_to_tell": 1}, "mean_difference": 10.8, "mean_absolute_difference_as_percent_of_the_mean_size": 9.2, "mean_absolute_difference_in_changes_between_members_as_percent_of_their_mean_size": 2.5}, "r²SCAN-D4 against ωB97M-V": {"on_each_member's_sign": {"agree": 4, "disagree": 0}, "on_each_pair's_order": {"agree": 6, "disagree": 0}, "mean_difference": 2.83, "mean_absolute_difference_as_percent_of_the_mean_size": 2.4, "mean_absolute_difference_in_changes_between_members_as_percent_of_their_mean_size": 2.9}, "LC-ωPBE-D3(BJ) against ωB97M-V": {"on_each_member's_sign": {"agree": 4, "disagree": 0}, "on_each_pair's_order": {"agree": 5, "disagree": 0, "too_close_to_tell": 1}, "mean_difference": 0.875, "mean_absolute_difference_as_percent_of_the_mean_size": 1.0, "mean_absolute_difference_in_changes_between_members_as_percent_of_their_mean_size": 0.9}, "CCSD(T) against ωB97M-V": {"on_each_member's_sign": {"agree": 4, "disagree": 0}, "on_each_pair's_order": {"agree": 5, "disagree": 0, "too_close_to_tell": 1}, "mean_difference": 0.475, "mean_absolute_difference_as_percent_of_the_mean_size": 3.3, "mean_absolute_difference_in_changes_between_members_as_percent_of_their_mean_size": 3.7}, "ωB97M-V in C-PCM against ωB97M-V": {"on_each_member's_sign": {"agree": 4, "disagree": 0}, "on_each_pair's_order": {"agree": 5, "disagree": 0, "too_close_to_tell": 1}, "mean_difference": -1.55, "mean_absolute_difference_as_percent_of_the_mean_size": 2.0, "mean_absolute_difference_in_changes_between_members_as_percent_of_their_mean_size": 2.6}}}]}